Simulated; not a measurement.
{"formula": "RhPt9Ga2", "space_group": "P4/mmm", "property": "magnetic moments under pressure", "method": {"name": "r²SCAN, from cells of slightly less and more volume with the shape and atoms relaxed, at 0 K", "program": "dft", "known_error": "In our tests of r²SCAN on three strongly magnetic metals, the net moment's fall with pressure was within 12% of the measured one in two of them, but three times too small in YFe₂, and in 29 crystals whose d ln m/d ln V was 1 or more, another meta-GGA found no magnetic order in half, and typically differed by a factor of two in the rest."}, "notes": ["The values leave out spin–orbit coupling.", "The remaining notes are on the crystal's structure and ground state.", "The magnetic orders were compared without spin–orbit coupling, which is strong on Rh, and can change which is lowest.", "r²SCAN can give a metal moments that are too large, or that the real one lacks, and can choose the wrong order."], "caution": "The crystal's structure or ground state is in some doubt; see the notes after the results.", "structure": {"cell": {"a": 3.918, "c": 11.695}, "sites": [["Rh", "1a", 0, 0, 0], ["Pt", "1c", 0.5, 0.5, 0], ["Pt", "2e", 0, 0.5, 0.5], ["Pt", "2h", 0.5, 0.5, 0.3339], ["Pt", "4i", 0, 0.5, 0.1685], ["Ga", "2g", 0, 0, 0.3334]], "relaxed_in": "r²SCAN", "starting_structure": "a calculated one from the Alexandria database"}, "values": {"log_moment_slope_with_log_volume": 2.72, "hydrostatic_bulk_modulus_GPa": 246}, "ground_state": {"method": "r²SCAN", "program": "dft", "energy_above_hull_meV_per_atom": 39, "magnetic_order": "antiferromagnetic", "kind_of_order_is_decided_in_this_method": false}, "notes_on_the_results": {"notes": ["With 2% less and more volume (steps of 0.02 in ln V), and the shape and atoms relaxed, in the same magnetic order, the pressure changes by +5.18 and −4.66 GPa, which is a bulk modulus of 246 GPa. Each 1% of volume changes a by 0.34% and c by 0.33%.", "The integral of the spin density's size, which is 0.11 μB per atom, changes by −5.51% when squeezed and by +5.39% when stretched, so d ln m/d ln V is 2.72.", "The remaining notes are on the crystal's structure and ground state.", "The magnetic order is undecided, since the lowest states are too close to rank with confidence."]}, "run_times": {"this_property": ["r²SCAN relaxation in a fixed cell, 5 runs (24 atoms, 243 k-points, spin-polarised): from 47 s (1 step) to 2.1 min (4 steps) on 16 vCPUs (Intel Xeon), summing to 5.8 min."]}}